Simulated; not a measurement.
{"formula": "Hf3RuPd2", "space_group": "P4/mmm", "property": "Mössbauer parameters", "of": {"nucleus": "99Ru"}, "method": {"name": "r²SCAN", "program": "dft", "known_error": "In our tests its isomer shifts missed 11 measured ones by 0.06 mm/s on average, of a range of 1.9."}, "notes": ["The parameters are for atoms at rest. Velocities are for the γ ray of 89.4 keV. The coupling is eQVzz, for the excited level's tabulated quadrupole moment Q of +231 mb (Stone, IAEA, INDC(NDS)-0833, 2021).", "The hyperfine field rests on the calculated magnetic order, leaves out its orbital and dipolar parts, which can be as large, and isn't given as a value. In our tests on two oxides, with parallel spins, it was 0.9 and 2.9 times the measured one.", "The isomer shift is against Ru metal, from the density at the nucleus by a straight line that is fitted to the measured shifts of 11 sites. Four of those are complex ions, which we calculated in salts of our own choice. We haven't compared this nucleus's calculated couplings with measured ones.", "Spin–orbit coupling is left out, which can move the gradients at and beside Hf. In our tests it moved some heavy elements' by next to nothing, and Bi's in Bi₂Se₃ by over half.", "The gradients are those of the magnetic state, whose order, uneven filling of the orbitals or slight distortion can give a site a gradient or an asymmetry that the structure's symmetry forbids."], "caution": "Some of these results are doubtful; see the notes after them.", "values": {"sites": {"Ru": {"isomer_shift_mm_per_s": -0.05, "quadrupole_coupling_mm_per_s": -0.1, "Vzz_1e21_V_per_m2": -1.24, "asymmetry": 0, "Vzz_axis": "along c", "contact_hyperfine_field_T": null}}}, "structure": {"cell": {"a": 3.215, "c": 10.273}, "sites": [["Hf", "1a", 0, 0, 0], ["Hf", "2g", 0, 0, 0.3409], ["Ru", "1d", 0.5, 0.5, 0.5], ["Pd", "2h", 0.5, 0.5, 0.1805]], "relaxed_in": "r²SCAN", "starting_structure": "a calculated one from the Alexandria database"}, "ground_state": {"method": "r²SCAN", "program": "dft", "energy_above_hull_meV_per_atom": 55, "magnetic_order": "antiferromagnetic", "kind_of_order_is_decided_in_this_method": false}, "notes_on_the_results": {"notes": ["At Ru, a coarser mesh of k-points changes the quadrupole coupling by 0.02 mm/s.", "At Ru the calculation gives a contact hyperfine field of zero.", "By Löwdin's projections, Ru's d orbitals hold 7.40 electrons, and dxy + dx²−y² − (dxz + dyz)/2 − dz² is −0.05, with z along the axis of Vzz. These counts move charge from anions to cations, so they compare only between sites with like neighbours, and to about 0.03 electron. A positive imbalance makes Vzz more positive, but uneven p orbitals, which aren't counted, often outweigh it.", "The remaining notes are on the crystal's structure and ground state.", "The magnetic order is undecided, since the lowest states are too close to rank with confidence. DFT often gives a metal weak moments that the real one lacks, so this one's may not be real."]}, "run_times": {"this_property": ["r²SCAN single point with electric field gradients, 2 runs (12 atoms, spin-polarised): 36 s (484 k-points) and 49 s (900 k-points) on 16 vCPUs.", "r²SCAN single point (12 atoms, 484 k-points, spin-polarised): 36 s on 16 vCPUs (AMD EPYC).", "Together these used 32 vCPU-minutes."]}}